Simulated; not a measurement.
{"formula": "Pb", "space_group": "Fm-3m", "property": "relaxed structure and ground state", "method": {"name": "vdW-DF3-opt2", "program": "VASP 6.6.1", "in_general": "The crystal is relaxed with density functional theory in VASP, a plane-wave PAW code, using vdW-DF3-opt2, a nonlocal van der Waals functional, with spin. DFT starts from a learned potential's guess (PET-MAD or PET-OMat) where that lies near the starting structure, and from the starting structure too where the guess goes far. A few collinear magnetic orders are tried wherever a moment survives, and the relaxation keeps the starting symmetry unless such an order lowers it. All this is at 0 K, for perfectly ordered crystals, without zero-point energy, spin–orbit coupling or a Hubbard U. VASP gives the energies, forces and stresses, and our own optimiser moves the atoms and the cell, with the stress corrected for the finite cutoff."}, "values": {"volume_Å3_per_atom": 30.99, "density_g_per_cm3": 11.1, "formation_energy_eV_per_atom": 0.0, "band_gap_eV": 0.0, "magnetic_order": "none"}, "structure": {"cell": {"a": 4.986}, "sites": [["Pb", "4a", 0, 0, 0]], "relaxed_in": "vdW-DF3-opt2", "starting_structure": "a measured one from the Crystallography Open Database", "before_relaxation": {"space_group": "Fm-3m", "cell": {"a": 4.95}, "sites": [["Pb", "4a", 0, 0, 0]]}}, "measured": ["Measured at an unlisted temperature: a = 4.950 Å (Bouad et al., Journal of Solid State Chemistry 173, 189, 2003; COD 1531228). The relaxed volume is 2.2% larger."], "notes_on_the_results": {"notes": ["Relaxed Pb: space group Fm-3m, 1 atom in the primitive cell, 30.99 Å³ per atom, 11.10 g/cm³", "Neighbours: Pb has 12 Pb at 3.53 Å [cuboctahedron].", "Formation energy: 0.000 eV per atom, from fcc Pb (space group Fm-3m).", "Magnetism: no moments survive from a start with parallel spins.", "Band gap (vdW-DF3-opt2): none, so it is a metal. The density of states at the Fermi level, averaged over about 0.1 eV, is 0.50 per eV per atom."]}, "run_times": {"this_calculation": ["VASP, vdW-DF3-opt2 single point (1 atom, 5×5×5 k-mesh, spin-polarised, light settings): 12 s on 16 vCPUs (AMD EPYC).", "The learned potential PET-OMat, finite-difference Hessian to precondition DFT's relaxation, 2 runs (1 atom): 10 to 11 s each on 4 vCPUs (AMD EPYC).", "VASP, vdW-DF3-opt2 relaxation, 2 runs (1 atom, 3 steps): 26 s (11×11×11 k-mesh) and 48 s (15×15×15 k-mesh) on 16 vCPUs (AMD EPYC).", "VASP, vdW-DF3-opt2 single point with band energies (1 atom, 11×11×11 k-mesh, bands at 132 k-points): 21 s on 16 vCPUs (AMD EPYC).", "Together these used 30 vCPU-minutes."]}}